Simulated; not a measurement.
{"reaction": "[Cu(CO₃)(H₂O)₄] + e⁻ ⇌ [Cu(CO₃)(H₂O)]⁻ + 3 H₂O", "what": "Reduction of Cu(II) with 1 × carbonate, at a net charge of 0, to Cu(I), with no proton", "ligand": {"name": "carbonate", "as_a_neutral_molecule": "H₂CO₃", "SMILES_without_its_movable_protons,_and_with_its_donors_numbered": "[O-:1]C([O-:2])=[O:3]"}, "about": "An equilibrium in water at 25 °C and infinite dilution, of the sort that decides what wet etches, cleans and polishes dissolve and keep in solution. A complex here has one central atom, and is given in its lowest form found, with whatever number of bound waters that has. Ions and ligands are crossed to fill series, so many of these species would really precipitate, polymerise or react further, or form too slowly to be seen, and none of that is considered.", "series": ["Reduction of M(II) with 1 × carbonate, at a net charge of 0, to M(I), with no proton", "Reduction of Cu(II) with 1 × L, at a net charge of 0, to Cu(I), with no proton", "Reduction of Cu(II) with n × carbonate, at a net charge of +2 − 2n, to Cu(I), with no proton", "Reduction of Cu(II) with 1 × carbonate, at a net charge of q, to Cu(I), with no proton"], "method": {"solvent": "There are two models of the water, both inside a continuum. The fuller one gives each solute 12 explicit outer waters, beyond any that are bound to its centre. The other has no outer waters. The continuum has no hydrogen bonds, and hydrates small or highly charged ions too weakly, so without outer waters a reaction that neutralises charge is often too favourable by many powers of ten.", "structures": "The learned potential OrbMol-v2, with a cheap continuum and corrections from DFT, searched the number of bound waters, the donors, the protons' places, the shape and the conformation. The lowest forms were then relaxed in B3LYP-D4 by PySCF, in C-PCM water with SMD's radii, with def2-SVP on H to F, def2-TZVP on heavier atoms (less the main groups' f functions), and diffuse functions on N, chalcogens and halogens. They were ranked by their free energy in ωB97M-V, the main method, less 8 kJ/mol for each bound water, which is our estimate of its gain from outer waters. The lowest was given outer waters, as were any close second and any likely form with one or two more bound waters, which may last only among outer ones. The lowest of those was then taken, by that method and the potential's vibrations, or by DFT's own where those were in doubt. It's used in every method. The model with no outer waters uses the form from which that cluster was begun, which needn't be its own lowest. Except under its clusters, a species is described below as it is with no outer waters.", "outer_waters": "The learned potential searched about 250 arrangements of the outer waters on that form, and B3LYP-D4 relaxed the whole of the likeliest cluster in which the solute keeps its protons and ligands. Its vibrations are from one-sided differences of DFT's forces, less the potential's estimate of their anharmonic error. A solute X has the chemical potential of X(H₂O)₁₂, less that of (H₂O)₁₂ at a twelfth of the liquid's concentration. One minimum so stands for the liquid's many arrangements. Bound waters may come off as it relaxes, which leaves more than 12 outer ones, and those further ones are subtracted at water's own chemical potential. The solute's conformation isn't searched again among the waters, so it may keep an inner hydrogen bond that they would really open. A free ligand, or an ion with only water's ligands, usually has the mean of two or three independent searches. Any CCSD(T) value with outer waters is ωB97M-V's, plus what CCSD(T) changes in the reaction without them, in which each proton is for this counted as H₃O⁺ less H₂O. There is none if a species has another form among the waters.", "free_energies": "All methods share the terms for nuclear motion: a rigid rotor with B3LYP-D4's unscaled harmonic vibrations, from differences of its forces, with Grimme's free-rotor entropy for modes under about 100 cm⁻¹. Small imaginary wavenumbers, which waters' nearly free turns often give, count as real. The terms include the spin's multiplicity and the symmetry number, which for a complex and its clusters is that of its donors on the nearest ideal polyhedron, halved if it's chiral and its ligand isn't. A linear complex has the whole molecule's, if that is larger. Other forms, conformers and orbital degeneracy aren't counted. Solutes are at 1 mol/L, and water is the pure liquid.", "energies": "Final energies are single points by PySCF, in the def2-TZVPD basis with density fitting, in SMD's continuum of water at 25 °C, with SMD18's radii for Br and I and at least 2 Å for each metal. Elements past Kr have def2's scalar-relativistic core potentials, and there is no other relativity, no spin–orbit coupling and no counterpoise correction. The second continuum is C-PCM, with 1.2 times the van der Waals radii (1.32 Å for H, and at least 2.4 Å for metals) and no surface tensions. The values in a vacuum are on the same structures. There most ions with two or more negative charges don't bind their last electrons, which only the basis holds in. Open shells are unrestricted. Several fillings of the centre's open shell were tried where its levels lie close.", "water": "With outer waters, a water molecule's chemical potential is the step from (H₂O)₁₂ to (H₂O)₁₃, by the means of about 16 searches of each. Without them, it's that of one molecule in the continuum, at 55.34 mol/L.", "protons": "With outer waters, the proton's chemical potential is calculated, as the step from (H₂O)₁₂ to H⁺(H₂O)₁₂. Without them it isn't calculated: its hydration free energy is −1112.5 kJ/mol, which Tissandier and colleagues derived from measurements (as given by Kelly, Cramer and Truhlar, J. Phys. Chem. B 111, 408).", "electrons": "The electron is at the standard hydrogen electrode, with H₂ gas at 1 bar calculated in the same method.", "properties": "Charges, spins and Wiberg's bond orders are of ωB97M-V's orbitals in SMD, in intrinsic atomic orbitals that are built on the free atoms' Hartree–Fock orbitals. The frontier levels are that calculation's too, where the lowest empty one is often a diffuse state, and the dipole is about the centre of mass.", "tests": "Of 464 species that were searched again with twice the starts, 13 came out over 14 kJ/mol lower with outer waters, which is 2.5 powers of ten in a constant, and 13 as much higher. The largest fall was 25 kJ/mol. Of 925 searches of outer waters on ions that had several, 1 ended over 25 kJ/mol above their middle one, or the lower of two. Such a stray is left out, but wouldn't be noticed in a complex with a ligand, which nearly always has only one. In 189 reactions with no outer waters, ωB97M-V/def2-QZVPPD was 2.9 kJ/mol from the main method on average (4.2% of their free energies' mean size). In 189 reactions with no outer waters, ωB97M-V by Psi4 was 0.9 kJ/mol from the main method on average (1.3% of their free energies' mean size).", "runs": "The runs below include those on rival forms, whose warnings needn't apply to the forms that are used."}, "results": [{"model": "with 12 outer waters", "equation": "[Cu(CO₃)(H₂O)₄] + e⁻ ⇌ [Cu(CO₃)(H₂O)]⁻ + 3 H₂O", "known_error": "Against 76 potentials that were measured, or follow from measured constants, ωB97M-V's values with 12 outer waters were 0.20 V off on average (34% of their mean size), with a mean error of +0.12. The other methods' average misses were: PBE0-D3(BJ) 0.19, r²SCAN-D4 0.31, CCSD(T) 0.08 (on 12). Between like-charged cases that differ only in the ion or the ligand, the 104 changes were off by 35% of their measured mean size, and 96% of the 83 of 0.2 V or more had the right sign. Within one oxidation state, the 46 changes were off by 14% of their measured mean size, and 100% of the 35 of 0.2 V or more had the right sign. The check of ωB97M-V, whose marks were 0.3 V, 50% and 85%, was passed. For the 5 with this case's charges, the mean error was +0.05, with a standard deviation of 0.33. For the 12 with this ion, the mean error was −0.09, with a standard deviation of 0.09. Too few have this ligand to give an error for those.", "scatter": "Independent searches of one solute's outer waters scatter by about 6 kJ/mol, which here is a standard deviation of about 0.08 in the value.", "standard potential against the hydrogen electrode, in V": {"ωB97M-V": -0.11, "PBE0-D3(BJ)": 0.01, "r²SCAN-D4": -0.28}, "agreement": "The 3 methods differ in sign, and span 0.29, or 264% of ωB97M-V's value. They share the structures and the model of the water, whose errors aren't in that spread."}, {"model": "with no outer waters", "equation": "[Cu(CO₃)(H₂O)₄] + e⁻ ⇌ [Cu(CO₃)(H₂O)₂]⁻ + 2 H₂O", "known_error": "Against 76 potentials that were measured, or follow from measured constants, ωB97M-V's values with no outer waters were 0.47 V off on average (83% of their mean size), with a mean error of +0.43. The other methods' average misses were: PBE0-D3(BJ) 0.36, r²SCAN-D4 0.27, LC-ωPBE-D3(BJ) 0.44, CCSD(T) 0.29 (on 12). Between like-charged cases that differ only in the ion or the ligand, the 104 changes were off by 29% of their measured mean size, and 99% of the 83 of 0.2 V or more had the right sign. Within one oxidation state, the 46 changes were off by 18% of their measured mean size, and 100% of the 35 of 0.2 V or more had the right sign. The check of ωB97M-V, whose marks were 0.3 V, 50% and 85%, was missed. For the 5 with this case's charges, the mean error was +0.32, with a standard deviation of 0.23. For the 12 with this ion, the mean error was +0.38, with a standard deviation of 0.18. Too few have this ligand to give an error for those.", "standard potential against the hydrogen electrode, in V": {"ωB97M-V": 0.15, "PBE0-D3(BJ)": -0.03, "r²SCAN-D4": -0.34, "LC-ωPBE-D3(BJ)": 0.19}, "agreement": "The 4 methods differ in sign, and span 0.53, or 353% of ωB97M-V's value. They share the structures and the model of the water, whose errors aren't in that spread.", "in_another_continuum": {"ωB97M-V in C-PCM": 0.06}}], "free_energy's_parts_kJ_per_mol, with H₂ as the reductant": {"ωB97M-V energy in a vacuum": 1406.8, "ωB97M-V SMD solvation": -238.5, "the protons' cited hydration": -1112.5, "B3LYP-D4 nuclear motion, with spin and symmetry": -70.4, "total with no outer waters": -14.7, "ωB97M-V change to the model with outer waters": 24.8, "total with 12 outer waters": 10.1}, "species": [{"species": "[Cu(CO₃)(H₂O)₄]", "spin": "doublet", "spins_tried": ["doublet"], "ωB97M-V_⟨S²⟩": 0.752, "coordination_number": 6, "shape": "distorted octahedral", "opposite_each_other": ["H₂O and H₂O", "H₂O and O of CO₃", "H₂O and O of CO₃"], "bonds_to_the_centre": [{"donor": "O of CO₃", "B3LYP-D4_lengths_Å": [1.994, 2.003], "ωB97M-V_bond_orders": [0.28, 0.27]}, {"donor": "H₂O", "B3LYP-D4_lengths_Å": [2.055, 2.057, 2.411, 2.418], "ωB97M-V_bond_orders": [0.14, 0.14, 0.06, 0.06]}], "ωB97M-V_charges_e": {"Cu": 1.37, "CO₃": -1.62, "H₂O, on average": 0.06}, "ωB97M-V_spin_on_the_centre": 0.71, "most_positive_proton": {"on": "O", "ωB97M-V_charge_e": 0.438, "B3LYP-D4_bond_length_Å": 0.972}, "ωB97M-V_levels_eV": {"highest filled": -9.392, "lowest empty": -0.324}, "ωB97M-V_dipole_D": 18.1, "ωB97M-V_SMD_solvation_energy_kJ_per_mol": -244.2, "B3LYP-D4_zero_point_energy_kJ_per_mol": 293.9, "symmetry_number": 2, "searched": {"relaxations by the learned potential": 176, "constitutions ranked by DFT": 32, "forms that DFT began to relax": 9}, "other_forms": [{"form": "[Cu(CO₃)(H₂O)₃]", "spin": "doublet", "shape": "square pyramidal", "donors": {"O of CO₃": 2, "H₂O": 3}, "free_energy_above_it_with_no_outer_waters_kJ_per_mol": {"ωB97M-V": -6.8, "PBE0-D3(BJ)": -9.7, "r²SCAN-D4": -7.1, "LC-ωPBE-D3(BJ)": -12.0}}, {"form": "[Cu(CO₃)(H₂O)₂]", "spin": "doublet", "shape": "square planar", "donors": {"O of CO₃": 2, "H₂O": 2}, "free_energy_above_it_with_no_outer_waters_kJ_per_mol": {"ωB97M-V": 1.1, "PBE0-D3(BJ)": -4.9, "r²SCAN-D4": 1.0, "LC-ωPBE-D3(BJ)": -9.0}}], "B3LYP-D4_harmonic_wavenumbers_cm⁻¹": "56 60 65 69 75 96 101 107 110 113 134 136 149 154 189 233 281 286 303 338 341 346 379 477 482 618 625 658 735 827 1055 1275 1573 1577 1578 1585 1596 3746 3747 3765 3767 3818 3820 3842 3844", "B3LYP-D4_atoms_Å": "Cu 0.000 0.000 0.000; O -1.000 1.558 -0.765; C -2.107 0.854 -0.782; O -1.934 -0.364 -0.323; O -3.200 1.291 -1.188; O 0.792 -0.745 -2.160; O -0.269 0.779 2.266; O 1.907 0.741 0.197; O 0.556 -1.855 0.695; H 0.400 -0.168 -2.834; H 0.423 -1.622 -2.352; H -1.195 1.033 2.404; H -0.117 0.066 2.906; H 2.323 0.929 -0.661; H 1.937 1.578 0.689; H 1.445 -1.864 1.087; H -0.033 -2.197 1.388", "forms_compared_with_outer_waters": {"about": "Each is from its own search, and as DFT left it. Their free energies are by ωB97M-V and the learned potential's vibrations, and are unsure by about 10 kJ/mol. ", "forms": [{"form": "[Cu(CO₃)(H₂O)₄]", "spin": "doublet", "shape": "octahedral", "donors": {"O of CO₃": 2, "H₂O": 4}, "free_energy_kJ_per_mol": 0}, {"form": "[Cu(CO₃)(H₂O)₃]", "spin": "doublet", "shape": "square pyramidal", "donors": {"O of CO₃": 2, "H₂O": 3}, "free_energy_kJ_per_mol": 12}]}, "its_clusters_with_outer_waters": [{"hydrogen_bonds_given_to_the_outer_waters": 7, "hydrogen_bonds_taken_from_them": 7, "ωB97M-V_charge_on_them_e": 0.05, "B3LYP-D4_bonds_to_the_centre_Å": {"O of CO₃": [1.997, 2.042], "H₂O": [2.009, 2.046, 2.425, 2.486]}, "ωB97M-V_chemical_potential_less_that_with_no_outer_waters_kJ_per_mol": -29.7}], "the_first_cluster's_B3LYP-D4_atoms_Å": "Cu 0.000 0.000 0.000; O -0.806 1.793 -0.555; C -1.947 1.204 -0.789; O -1.902 -0.085 -0.602; O -2.981 1.813 -1.154; O 0.726 -0.457 -2.268; O -0.888 0.288 2.304; O 1.842 0.537 0.594; O 0.228 -1.974 0.488; H 0.073 -0.035 -2.881; H 0.555 -1.425 -2.333; H -1.316 -0.587 2.403; H -0.173 0.290 2.958; H 2.409 0.717 -0.206; H 1.845 1.364 1.164; H 1.063 -2.094 1.011; H -0.525 -2.235 1.083; O 3.058 0.798 -1.776; H 2.290 0.275 -2.122; H 3.838 0.239 -1.913; O -0.599 3.720 1.337; H -0.741 3.078 0.598; H -0.574 4.592 0.917; O -3.667 -2.034 -0.105; H -3.099 -1.243 -0.283; H -3.421 -2.637 -0.840; O 2.548 -1.818 1.857; H 2.534 -0.909 1.479; H 3.322 -2.249 1.463; O -2.663 -3.277 -2.439; H -2.918 -2.522 -3.027; H -3.028 -4.070 -2.857; O 1.753 2.655 2.176; H 2.481 3.280 2.039; H 0.932 3.142 1.902; O -1.136 0.675 -3.914; H -0.850 0.741 -4.836; H -1.925 0.081 -3.932; O 0.097 -3.150 -2.035; H 0.144 -2.911 -1.084; H -0.867 -3.233 -2.216; O -1.961 -2.343 2.003; H -2.114 -3.105 2.581; H -2.672 -2.365 1.310; O -3.323 -1.013 -3.833; H -3.788 -1.120 -4.676; H -3.983 -0.605 -3.208; O -4.931 0.062 -1.940; H -4.272 0.728 -1.613; H -4.873 -0.662 -1.290; O -2.672 4.504 -1.643; H -2.755 3.536 -1.459; H -1.735 4.628 -1.853"}, {"species": "[Cu(CO₃)(H₂O)₂]⁻", "spin": "singlet", "coordination_number": 3, "shape": "T-shaped", "opposite_each_other": ["H₂O and O of CO₃"], "bonds_to_the_centre": [{"donor": "O of CO₃", "B3LYP-D4_lengths_Å": [1.885], "ωB97M-V_bond_orders": [0.26]}, {"donor": "H₂O", "B3LYP-D4_lengths_Å": [1.958, 2.477], "ωB97M-V_bond_orders": [0.17, 0.04]}], "ωB97M-V_charges_e": {"Cu": 0.72, "CO₃": -1.71, "H₂O, on average": 0.0}, "most_positive_proton": {"on": "O", "ωB97M-V_charge_e": 0.442, "B3LYP-D4_bond_length_Å": 0.972}, "ωB97M-V_levels_eV": {"highest filled": -8.321, "lowest empty": 0.65}, "ωB97M-V_dipole_D": 21.16, "ωB97M-V_SMD_solvation_energy_kJ_per_mol": -421.1, "B3LYP-D4_zero_point_energy_kJ_per_mol": 167.6, "symmetry_number": 1, "searched": {"relaxations by the learned potential": 176, "constitutions ranked by DFT": 16, "forms that DFT began to relax": 9}, "other_forms": [{"form": "[Cu(HCO₃)(OH)]⁻", "spin": "singlet", "shape": "linear", "donors": {"O of HCO₃": 1, "OH": 1}, "the_ligands'_movable_protons_are_on": {"O": 1}, "free_energy_above_it_with_no_outer_waters_kJ_per_mol": {"ωB97M-V": -17.6, "PBE0-D3(BJ)": -17.5, "r²SCAN-D4": -18.8, "LC-ωPBE-D3(BJ)": -20.0}}], "B3LYP-D4_harmonic_wavenumbers_cm⁻¹": "33 59 67 74 109 141 147 253 286 308 414 436 499 614 684 737 829 985 1077 1325 1471 1584 1600 2912 3746 3814 3815", "B3LYP-D4_atoms_Å": "Cu 0.000 0.000 0.000; O 2.810 2.282 1.746; C 2.191 1.645 0.838; O 1.077 1.017 1.166; O 2.619 1.598 -0.376; O 1.193 0.328 -2.146; O -1.322 -1.191 -0.819; H -1.434 -1.060 -1.775; H 1.767 0.854 -1.500; H -2.217 -1.167 -0.443; H 0.684 0.992 -2.634", "forms_compared_with_outer_waters": {"about": "Each is from its own search, and as DFT left it. Their free energies are by ωB97M-V and the learned potential's vibrations, and are unsure by about 10 kJ/mol. ", "forms": [{"form": "[Cu(CO₃)(H₂O)]⁻", "spin": "singlet", "shape": "linear", "donors": {"O of CO₃": 1, "H₂O": 1}, "free_energy_kJ_per_mol": 0}, {"form": "[Cu(HCO₃)(OH)]⁻", "spin": "singlet", "shape": "linear", "donors": {"O of HCO₃": 1, "OH": 1}, "the_ligands'_movable_protons_are_on": {"O": 1}, "free_energy_kJ_per_mol": 41}]}, "its_clusters_with_outer_waters": [{"its_form_in_this_cluster": {"form": "[Cu(CO₃)(H₂O)]⁻", "spin": "singlet", "shape": "linear", "donors": {"O of CO₃": 1, "H₂O": 1}}, "hydrogen_bonds_given_to_the_outer_waters": 2, "hydrogen_bonds_taken_from_them": 6, "ωB97M-V_charge_on_them_e": -0.25, "B3LYP-D4_bonds_to_the_centre_Å": {"O of CO₃": [1.868], "H₂O": [1.9]}, "ωB97M-V_chemical_potential_less_that_with_no_outer_waters_kJ_per_mol": -30.0}], "the_first_cluster's_B3LYP-D4_atoms_Å": "Cu 0.000 0.000 0.000; O 3.303 1.937 1.190; C 2.400 1.499 0.407; O 1.362 0.886 0.922; O 2.463 1.643 -0.867; O 1.608 -0.236 -2.658; O -1.462 -1.031 -0.642; H -1.933 -0.672 -1.448; H 1.906 0.394 -1.957; H -2.124 -1.129 0.098; H 0.817 0.205 -3.039; O 2.090 3.375 3.267; H 1.547 2.648 3.621; H 2.566 2.937 2.525; O -2.577 -0.125 -2.888; H -1.869 0.451 -3.273; H -3.334 0.464 -2.747; O 0.389 3.197 -1.883; H 1.084 2.634 -1.470; H 0.894 3.745 -2.529; O 4.028 2.887 -2.607; H 3.555 2.461 -1.837; H 4.897 3.160 -2.279; O 3.781 0.293 3.364; H 3.635 0.898 2.594; H 4.338 0.799 3.974; O -0.475 1.361 -3.701; H -0.250 2.052 -3.024; H -0.012 1.659 -4.514; O 0.944 0.613 3.550; H 1.069 0.762 2.575; H 1.849 0.358 3.821; O 3.346 0.931 -4.510; H 2.779 0.402 -3.899; H 3.728 1.618 -3.920; O -2.950 -1.285 1.564; H -3.496 -0.505 1.744; H -2.238 -1.266 2.254; O 2.015 4.407 -3.815; H 2.806 3.973 -3.423; H 1.751 3.804 -4.544; O 1.302 2.340 -5.618; H 1.314 2.352 -6.587; H 2.085 1.795 -5.337; O -0.919 -1.391 3.394; H -1.219 -1.590 4.294; H -0.242 -0.673 3.498"}], "run_times": ["a search by a learned potential (OrbMol-v2, with a cheap continuum), with single points and forces by B3LYP-D4 in C-PCM water in PySCF, 2 runs (14 to 20 atoms): 300 to 679 s each on 8 vCPUs (AMD EPYC).", "relaxation of the likeliest forms by B3LYP-D4 in C-PCM water, in PySCF, 2 runs (14 to 17 atoms): 437 to 980 s each on 8 vCPUs (AMD EPYC, Intel Xeon).", "a search by a learned potential (OrbMol-v2, with a cheap continuum), with single points by B3LYP-D4 in C-PCM water in PySCF (3 atoms): 18 s on 8 vCPUs (AMD EPYC).", "relaxation of the likeliest forms by B3LYP-D4 in C-PCM water, in PySCF (3 atoms): 17 s on 4 vCPUs (AMD EPYC).", "vibrations by B3LYP-D4 in C-PCM water, in PySCF, 4 runs (2 to 11 atoms): 5 to 342 s each on 4 vCPUs (AMD EPYC).", "def2-TZVPD single points in PySCF, in four functionals in SMD water, and in ωB97M-V also in C-PCM and a vacuum, 10 runs (2 to 17 atoms): 5 to 794 s each on 4 vCPUs (AMD EPYC).", "vibrations by B3LYP-D4 in C-PCM water, in PySCF, 3 runs (11 to 17 atoms): 98 to 353 s each on 16 vCPUs (AMD EPYC).", "a search of outer waters by a learned potential (OrbMol-v2, with a cheap continuum), 4 runs (44 to 53 atoms): 601 to 898 s each on 32 vCPUs (AMD EPYC, Intel Xeon).", "relaxation with outer waters by B3LYP-D4 in C-PCM water, in PySCF, 4 runs (44 to 53 atoms): 1,138 to 1,320 s each on 16 vCPUs (AMD EPYC, Intel Xeon).", "def2-TZVPD single points in PySCF, in three functionals in SMD water, 4 runs (44 to 53 atoms): 789 to 1,874 s each on 16 vCPUs (AMD EPYC, Intel Xeon).", "vibrations with outer waters by B3LYP-D4 in C-PCM water, in PySCF, 5 runs (47 to 53 atoms): 1,133 to 2,679 s each on 32 vCPUs (AMD EPYC, Intel Xeon).", "a search for forms with more bound waters by a learned potential (OrbMol-v2, with a cheap continuum), with single points by B3LYP-D4 in C-PCM water in PySCF (14 atoms): 43 s on 8 vCPUs (AMD EPYC).", "relaxation by B3LYP-D4 in C-PCM water, in PySCF (2 atoms): 17 s on 4 vCPUs (AMD EPYC)."]}